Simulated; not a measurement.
{"material": "amorphous Zr₀.₈Si₀.₂O₁.₇₁N₀.₁₉ on 4H-SiC", "family": "amorphous insulators on GaN and silicon carbide", "design": {"channel": "4H-SiC", "host": "Zr", "guest": "Si", "share": 0.2, "nitrogen": 0.1}, "what": "one periodic stack of amorphous Zr₀.₈Si₀.₂O₁.₇₁N₀.₁₉ and 4H-SiC(0001), with two interfaces", "formula": "Zr28C120H24N8O70Si127", "method": "Quenched from the melt with the learned potential PET-MAD, and partly relaxed in r²SCAN with the channel's inner planes held. The barriers use this stack's line-up, HSE06 edges for the channel, and dielectric-dependent PBE0 edges for the vibrating glass. The channel is two mirrored halves, whose backs are capped with hydrogen and face each other across a gap.", "check_against_measurements": {"summary": "Barriers for holes were compared with 18 photoemission values from three groups, mostly of simple oxides on GaN. A change of insulator within one group's values was 0.63 eV off, against 1.03 eV for predicting no change, but among the metal oxides alone it was hardly better than predicting no change. Barriers for electrons failed the same check (1.6 eV off, no better than no change), and oxynitrides, the interface's own dipole and the other properties are unchecked.", "properties": {"barrier for holes": {"bar": "missed, with an error in a change of 0.63 eV, where 0.5 was allowed and predicting no change gives 1.03", "least_change_taken_as_resolved": "0.65 eV"}}, "failed": {"barrier for electrons": "an error in a change of 1.63 eV, against a bar of 0.50 and 1.60 for predicting no change"}}, "known_limit": "Against 12 measured cases on GaN and SiC, ten of this method's conduction edges were within about 0.8 eV, as often high as low. MgO's was about 3 eV too low, and that of an oxide of Al and Ti 1.5 eV too high. So a change in the barrier for electrons between insulators was no better than predicting none.", "caveats": ["By our own rule, a cell is partly crystallised if its cations' strongest Bragg peak is over half a perfect crystal's. Glassy ones have 0.15 to 0.4 of it, and some lie between.", "The hybrid's gaps of these glasses can miss those of real films by about 2 eV either way. Silica's is 9.9 eV against a measured 8.9 (Afanas'ev and Stesmans, 2000), and MgO's barriers on GaN are 2.3 eV for holes and 0.1 for electrons, against a measured 1.2 and 2.8 (Supardan and colleagues, 2019)."], "quench_ps": 13.8, "partly_crystallised": false, "strongest_bragg_peak_of_the_cations": 0.202, "barriers_ev": {"electrons": 0.088, "holes": 1.959}, "r2scan_gap_at_one_k_point_ev": 2.308, "largest_force_left_ev_angstrom": 0.186, "structure_from_learned_potential": {"lattice_angstrom": [[9.228, 5.328, 0.0], [-9.228, 5.328, 0.0], [0.0, 0.0, 45.432]], "sites_fractional": [["Si", 0.9986, 0.5032, 0.6033], ["Si", 0.1661, 0.8332, 0.6025], ["Si", 0.9986, 0.0017, 0.6023], ["Si", 0.1609, 0.3343, 0.6014], ["Si", 0.3327, 0.6676, 0.604], ["Si", 0.3331, 0.1689, 0.6031], ["Si", 0.4952, 0.499, 0.6037], ["Si", 0.6635, 0.8326, 0.6044], ["Si", 0.4996, 0.0038, 0.6041], ["Si", 0.6669, 0.3365, 0.6028], ["Si", 0.8311, 0.667, 0.6033], ["Si", 0.8299, 0.1668, 0.6029], ["C", 0.1674, 0.6672, 0.5892], ["C", 0.3324, 0.0011, 0.5896], ["C", 0.1651, 0.1677, 0.5889], ["C", 0.3313, 0.5014, 0.5894], ["C", 0.4991, 0.8352, 0.5902], ["C", 0.4993, 0.336, 0.5892], ["C", 0.6631, 0.6664, 0.5904], ["C", 0.8302, 0.9987, 0.5896], ["C", 0.6648, 0.168, 0.5892], ["C", 0.8326, 0.5022, 0.589], ["C", 0.999, 0.8343, 0.5895], ["C", 0.995, 0.3344, 0.5892], ["Si", 0.1671, 0.6667, 0.5479], ["Si", 0.3334, 0.0002, 0.548], ["Si", 0.1665, 0.1666, 0.5476], ["Si", 0.3333, 0.5006, 0.5478], ["Si", 0.4998, 0.8337, 0.5483], ["Si", 0.5, 0.3341, 0.5479], ["Si", 0.6658, 0.6664, 0.5483], ["Si", 0.8323, 0.9994, 0.5479], ["Si", 0.6661, 0.1668, 0.5479], ["Si", 0.8331, 0.5003, 0.5478], ["Si", 0.9999, 0.8334, 0.5478], ["Si", 0.9987, 0.3336, 0.5477], ["C", 0.1667, 0.5, 0.534], ["C", 0.3333, 0.8333, 0.534], ["C", 0.1667, 1.0, 0.534], ["C", 0.3333, 0.3333, 0.534], ["C", 0.5, 0.6667, 0.534], ["C", 0.5, 0.1667, 0.534], ["C", 0.6667, 0.5, 0.534], ["C", 0.8333, 0.8333, 0.534], ["C", 0.6667, 1.0, 0.534], ["C", 0.8333, 0.3333, 0.534], ["C", 0.0, 0.6667, 0.534], ["C", 0.0, 0.1667, 0.534], ["Si", 0.1667, 0.5, 0.4924], ["Si", 0.3333, 0.8333, 0.4924], ["Si", 0.1667, 1.0, 0.4924], ["Si", 0.3333, 0.3333, 0.4924], ["Si", 0.5, 0.6667, 0.4924], ["Si", 0.5, 0.1667, 0.4924], ["Si", 0.6667, 0.5, 0.4924], ["Si", 0.8333, 0.8333, 0.4924], ["Si", 0.6667, 1.0, 0.4924], ["Si", 0.8333, 0.3333, 0.4924], ["Si", 0.0, 0.6667, 0.4924], ["Si", 0.0, 0.1667, 0.4924], ["C", 0.1667, 0.6667, 0.4785], ["C", 0.3333, 0.0, 0.4785], ["C", 0.1667, 0.1667, 0.4785], ["C", 0.3333, 0.5, 0.4785], ["C", 0.5, 0.8333, 0.4785], ["C", 0.5, 0.3333, 0.4785], ["C", 0.6667, 0.6667, 0.4785], ["C", 0.8333, 0.0, 0.4785], ["C", 0.6667, 0.1667, 0.4785], ["C", 0.8333, 0.5, 0.4785], ["C", 0.0, 0.8333, 0.4785], ["C", 0.0, 0.3333, 0.4785], ["Si", 0.1667, 0.6667, 0.4369], ["Si", 0.3333, 0.0, 0.4369], ["Si", 0.1667, 0.1667, 0.4369], ["Si", 0.3333, 0.5, 0.4369], ["Si", 0.5, 0.8333, 0.4369], ["Si", 0.5, 0.3333, 0.4369], ["Si", 0.6667, 0.6667, 0.4369], ["Si", 0.8333, 0.0, 0.4369], ["Si", 0.6667, 0.1667, 0.4369], ["Si", 0.8333, 0.5, 0.4369], ["Si", 0.0, 0.8333, 0.4369], ["Si", 0.0, 0.3333, 0.4369], ["C", 1.0, 0.5, 0.4232], ["C", 0.1667, 0.8333, 0.4232], ["C", 0.0, 0.0, 0.4232], ["C", 0.1667, 0.3333, 0.4232], ["C", 0.3333, 0.6667, 0.4232], ["C", 0.3333, 0.1667, 0.4232], ["C", 0.5, 0.5, 0.4232], ["C", 0.6667, 0.8333, 0.4232], ["C", 0.5, 1.0, 0.4232], ["C", 0.6667, 0.3333, 0.4232], ["C", 0.8333, 0.6667, 0.4232], ["C", 0.8333, 0.1667, 0.4232], ["Si", 1.0, 0.5, 0.3815], ["Si", 0.1667, 0.8333, 0.3815], ["Si", 0.0, 0.0, 0.3815], ["Si", 0.1667, 0.3333, 0.3815], ["Si", 0.3333, 0.6667, 0.3815], ["Si", 0.3333, 0.1667, 0.3815], ["Si", 0.5, 0.5, 0.3815], ["Si", 0.6667, 0.8333, 0.3815], ["Si", 0.5, 1.0, 0.3815], ["Si", 0.6667, 0.3333, 0.3815], ["Si", 0.8333, 0.6667, 0.3815], ["Si", 0.8333, 0.1667, 0.3815], ["C", 0.1667, 0.6667, 0.3676], ["C", 0.3333, 0.0, 0.3676], ["C", 0.1667, 0.1667, 0.3676], ["C", 0.3333, 0.5, 0.3676], ["C", 0.5, 0.8333, 0.3676], ["C", 0.5, 0.3333, 0.3676], ["C", 0.6667, 0.6667, 0.3676], ["C", 0.8333, 0.0, 0.3676], ["C", 0.6667, 0.1667, 0.3676], ["C", 0.8333, 0.5, 0.3676], ["C", 0.0, 0.8333, 0.3676], ["C", 0.0, 0.3333, 0.3676], ["H", 0.1667, 0.6667, 0.3441], ["H", 0.3333, 0.0, 0.3441], ["H", 0.1667, 0.1667, 0.3441], ["H", 0.3333, 0.5, 0.3441], ["H", 0.5, 0.8333, 0.3441], ["H", 0.5, 0.3333, 0.3441], ["H", 0.6667, 0.6667, 0.3441], ["H", 0.8333, 0.0, 0.3441], ["H", 0.6667, 0.1667, 0.3441], ["H", 0.8333, 0.5, 0.3441], ["H", 0.0, 0.8333, 0.3441], ["H", 0.0, 0.3333, 0.3441], ["Si", 0.0004, 0.5004, 0.0012], ["Si", 0.1663, 0.8349, 0.0005], ["Si", 0.0017, 0.0026, 0.0015], ["Si", 0.1639, 0.3363, 0.0005], ["Si", 0.3326, 0.6698, 0.9978], ["Si", 0.335, 0.171, 0.0002], ["Si", 0.4994, 0.5018, 0.9995], ["Si", 0.6699, 0.8362, 0.9988], ["Si", 0.5011, 0.0034, 0.9976], ["Si", 0.6663, 0.3348, 0.9988], ["Si", 0.8373, 0.6714, 0.9993], ["Si", 0.8355, 0.1682, 0.0008], ["C", 0.1683, 0.6699, 0.0134], ["C", 0.3342, 0.0017, 0.0128], ["C", 0.168, 0.1707, 0.0137], ["C", 0.3331, 0.5038, 0.013], ["C", 0.5004, 0.8355, 0.0121], ["C", 0.5013, 0.3366, 0.0138], ["C", 0.6682, 0.6681, 0.0124], ["C", 0.8345, 0.0004, 0.0144], ["C", 0.6659, 0.168, 0.0132], ["C", 0.8325, 0.5022, 0.0129], ["C", 0.0018, 0.8352, 0.0147], ["C", 0.0002, 0.3348, 0.0153], ["Si", 0.1675, 0.6675, 0.0553], ["Si", 0.3339, 0.0002, 0.055], ["Si", 0.1669, 0.1676, 0.0555], ["Si", 0.3333, 0.5012, 0.055], ["Si", 0.5, 0.8339, 0.0545], ["Si", 0.5005, 0.334, 0.0553], ["Si", 0.667, 0.6669, 0.0548], ["Si", 0.8332, 0.9998, 0.0555], ["Si", 0.666, 0.1666, 0.0549], ["Si", 0.8326, 0.5002, 0.055], ["Si", 0.0002, 0.8332, 0.0558], ["Si", 0.0, 0.3334, 0.056], ["C", 0.1667, 0.5, 0.0692], ["C", 0.3333, 0.8333, 0.0692], ["C", 0.1667, 1.0, 0.0692], ["C", 0.3333, 0.3333, 0.0692], ["C", 0.5, 0.6667, 0.0692], ["C", 0.5, 0.1667, 0.0692], ["C", 0.6667, 0.5, 0.0692], ["C", 0.8333, 0.8333, 0.0692], ["C", 0.6667, 1.0, 0.0692], ["C", 0.8333, 0.3333, 0.0692], ["C", 0.0, 0.6667, 0.0692], ["C", 0.0, 0.1667, 0.0692], ["Si", 0.1667, 0.5, 0.1108], ["Si", 0.3333, 0.8333, 0.1108], ["Si", 0.1667, 1.0, 0.1108], ["Si", 0.3333, 0.3333, 0.1108], ["Si", 0.5, 0.6667, 0.1108], ["Si", 0.5, 0.1667, 0.1108], ["Si", 0.6667, 0.5, 0.1108], ["Si", 0.8333, 0.8333, 0.1108], ["Si", 0.6667, 1.0, 0.1108], ["Si", 0.8333, 0.3333, 0.1108], ["Si", 0.0, 0.6667, 0.1108], ["Si", 0.0, 0.1667, 0.1108], ["C", 0.1667, 0.6667, 0.1247], ["C", 0.3333, 0.0, 0.1247], ["C", 0.1667, 0.1667, 0.1247], ["C", 0.3333, 0.5, 0.1247], ["C", 0.5, 0.8333, 0.1247], ["C", 0.5, 0.3333, 0.1247], ["C", 0.6667, 0.6667, 0.1247], ["C", 0.8333, 0.0, 0.1247], ["C", 0.6667, 0.1667, 0.1247], ["C", 0.8333, 0.5, 0.1247], ["C", 0.0, 0.8333, 0.1247], ["C", 0.0, 0.3333, 0.1247], ["Si", 0.1667, 0.6667, 0.1663], ["Si", 0.3333, 0.0, 0.1663], ["Si", 0.1667, 0.1667, 0.1663], ["Si", 0.3333, 0.5, 0.1663], ["Si", 0.5, 0.8333, 0.1663], ["Si", 0.5, 0.3333, 0.1663], ["Si", 0.6667, 0.6667, 0.1663], ["Si", 0.8333, 0.0, 0.1663], ["Si", 0.6667, 0.1667, 0.1663], ["Si", 0.8333, 0.5, 0.1663], ["Si", 0.0, 0.8333, 0.1663], ["Si", 0.0, 0.3333, 0.1663], ["C", 1.0, 0.5, 0.18], ["C", 0.1667, 0.8333, 0.18], ["C", 0.0, 0.0, 0.18], ["C", 0.1667, 0.3333, 0.18], ["C", 0.3333, 0.6667, 0.18], ["C", 0.3333, 0.1667, 0.18], ["C", 0.5, 0.5, 0.18], ["C", 0.6667, 0.8333, 0.18], ["C", 0.5, 1.0, 0.18], ["C", 0.6667, 0.3333, 0.18], ["C", 0.8333, 0.6667, 0.18], ["C", 0.8333, 0.1667, 0.18], ["Si", 1.0, 0.5, 0.2217], ["Si", 0.1667, 0.8333, 0.2217], ["Si", 0.0, 0.0, 0.2217], ["Si", 0.1667, 0.3333, 0.2217], ["Si", 0.3333, 0.6667, 0.2217], ["Si", 0.3333, 0.1667, 0.2217], ["Si", 0.5, 0.5, 0.2217], ["Si", 0.6667, 0.8333, 0.2217], ["Si", 0.5, 1.0, 0.2217], ["Si", 0.6667, 0.3333, 0.2217], ["Si", 0.8333, 0.6667, 0.2217], ["Si", 0.8333, 0.1667, 0.2217], ["C", 0.1667, 0.6667, 0.2356], ["C", 0.3333, 0.0, 0.2356], ["C", 0.1667, 0.1667, 0.2356], ["C", 0.3333, 0.5, 0.2356], ["C", 0.5, 0.8333, 0.2356], ["C", 0.5, 0.3333, 0.2356], ["C", 0.6667, 0.6667, 0.2356], ["C", 0.8333, 0.0, 0.2356], ["C", 0.6667, 0.1667, 0.2356], ["C", 0.8333, 0.5, 0.2356], ["C", 0.0, 0.8333, 0.2356], ["C", 0.0, 0.3333, 0.2356], ["H", 0.1667, 0.6667, 0.2591], ["H", 0.3333, 0.0, 0.2591], ["H", 0.1667, 0.1667, 0.2591], ["H", 0.3333, 0.5, 0.2591], ["H", 0.5, 0.8333, 0.2591], ["H", 0.5, 0.3333, 0.2591], ["H", 0.6667, 0.6667, 0.2591], ["H", 0.8333, 0.0, 0.2591], ["H", 0.6667, 0.1667, 0.2591], ["H", 0.8333, 0.5, 0.2591], ["H", 0.0, 0.8333, 0.2591], ["H", 0.0, 0.3333, 0.2591], ["Zr", 0.2251, 0.0292, 0.787], ["O", 0.9973, 0.0076, 0.6385], ["O", 0.9385, 0.1082, 0.8731], ["O", 0.1652, 0.8203, 0.6387], ["O", 0.9388, 0.4995, 0.9132], ["Zr", 0.9654, 0.1285, 0.7263], ["Zr", 0.4791, 0.3922, 0.8717], ["O", 0.6927, 0.5545, 0.8735], ["O", 0.247, 0.2389, 0.8621], ["O", 0.1319, 0.3683, 0.9085], ["O", 0.6522, 0.3266, 0.9626], ["O", 0.9466, 0.9734, 0.7498], ["Zr", 0.9596, 0.3421, 0.9366], ["O", 0.4285, 0.5342, 0.8958], ["O", 0.4163, 0.1152, 0.8069], ["O", 0.2481, 0.7242, 0.889], ["Zr", 0.1786, 0.9619, 0.7124], ["O", 0.1306, 0.5849, 0.8087], ["O", 0.8227, 0.631, 0.7403], ["O", 0.8481, 0.0042, 0.6882], ["O", 0.7007, 0.2347, 0.809], ["O", 0.8355, 0.6701, 0.639], ["O", 0.6635, 0.3345, 0.6386], ["O", 0.0043, 0.4956, 0.966], ["O", 0.0031, 0.2959, 0.7993], ["Zr", 0.5124, 0.2036, 0.6671], ["O", 0.4983, 0.8252, 0.6879], ["O", 0.5487, 0.4042, 0.8267], ["O", 0.1575, 0.3407, 0.9639], ["N", 0.1245, 0.1339, 0.6939], ["O", 0.846, 0.8113, 0.8162], ["Zr", 0.1847, 0.0456, 0.8916], ["Zr", 0.3254, 0.4159, 0.9345], ["Zr", 0.277, 0.3008, 0.6637], ["O", 0.6544, 0.9535, 0.7947], ["Zr", 0.4284, 0.7066, 0.8742], ["O", 0.1552, 0.8328, 0.8051], ["Zr", 0.7534, 0.6074, 0.8311], ["O", 0.3476, 0.2645, 0.9128], ["N", 0.9281, 0.5833, 0.8468], ["Si", 0.8072, 0.1482, 0.8736], ["N", 0.5028, 0.01, 0.6425], ["Si", 0.6654, 0.6192, 0.7403], ["O", 0.66, 0.0334, 0.8557], ["O", 0.3434, 0.1792, 0.9644], ["Si", 0.0061, 0.8478, 0.9504], ["O", 0.8663, 0.7009, 0.963], ["O", 0.2878, 0.1509, 0.7465], ["Si", 0.6678, 0.1778, 0.7342], ["Si", 0.8657, 0.5087, 0.7316], ["Zr", 0.151, 0.7376, 0.8474], ["N", 0.4977, 0.0067, 0.958], ["Zr", 0.5526, 0.0178, 0.8193], ["O", 0.5089, 0.8423, 0.9098], ["Zr", 0.3251, 0.8311, 0.6676], ["O", 0.7935, 0.1365, 0.7399], ["O", 0.5359, 0.1209, 0.7569], ["N", 0.8395, 0.167, 0.9638], ["O", 0.5265, 0.6676, 0.838], ["O", 0.3551, 0.0156, 0.691], ["Si", 0.1352, 0.2858, 0.7857], ["O", 0.6626, 0.7298, 0.7638], ["Zr", 0.9716, 0.6498, 0.6664], ["O", 0.0274, 0.8854, 0.9159], ["Zr", 0.8056, 0.4269, 0.8829], ["O", 0.1538, 0.7516, 0.6957], ["Zr", 0.6743, 0.0128, 0.667], ["O", 0.3229, 0.676, 0.961], ["O", 0.3307, 0.4733, 0.6947], ["O", 0.0124, 0.5404, 0.7479], ["O", 0.3313, 0.0075, 0.9116], ["O", 0.1726, 0.8801, 0.7519], ["Zr", 0.353, 0.3477, 0.7302], ["O", 1.0, 0.5206, 0.6389], ["N", 0.3438, 0.1825, 0.6404], ["O", 0.1521, 0.8358, 0.9625], ["O", 0.0108, 0.9891, 0.9654], ["O", 0.1126, 0.1296, 0.7965], ["N", 0.7681, 0.1843, 0.9077], ["O", 0.7852, 0.4977, 0.7957], ["O", 0.1696, 0.9276, 0.8588], ["Zr", 0.59, 0.311, 0.787], ["O", 0.1544, 0.3345, 0.637], ["Zr", 0.1098, 0.3194, 0.8662], ["O", 0.3423, 0.6752, 0.6408], ["Zr", 0.3259, 0.8226, 0.9305], ["O", 0.4427, 0.3069, 0.6954], ["O", 0.6782, 0.8474, 0.9631], ["Zr", 0.3575, 0.6149, 0.8102], ["O", 0.2966, 0.4174, 0.7926], ["O", 0.8633, 0.4983, 0.6966], ["O", 0.4777, 0.4994, 0.6406], ["O", 0.3807, 0.8124, 0.8352], ["O", 0.1367, 0.2964, 0.7486], ["Si", 0.985, 0.9958, 0.6734], ["Zr", 0.6805, 0.0083, 0.9388], ["O", 0.6216, 0.64, 0.7073], ["Zr", 0.4927, 0.1945, 0.935], ["O", 0.6452, 0.1523, 0.698], ["Zr", 0.803, 0.9045, 0.785], ["O", 0.7352, 0.3515, 0.7434], ["O", 0.3539, 0.7151, 0.7724], ["O", 0.654, 0.8279, 0.6414], ["O", 0.484, 0.4959, 0.9633], ["N", 0.8986, 0.3178, 0.8566], ["O", 0.8174, 0.1501, 0.6386], ["Zr", 0.913, 0.4152, 0.8162], ["O", 0.5423, 0.4541, 0.753], ["Zr", 0.1671, 0.7034, 0.771], ["Zr", 0.5041, 0.6473, 0.6736], ["O", 0.5768, 0.2933, 0.8919], ["O", 0.9893, 0.8548, 0.6856], ["O", 0.2461, 0.5263, 0.8508]]}, "structure_after_r2scan": {"lattice_angstrom": [[9.228, 5.328, 0.0], [-9.228, 5.328, 0.0], [0.0, 0.0, 45.432]], "sites_fractional": [["Si", 0.9993, 0.4988, 0.6028], ["Si", 0.1652, 0.8288, 0.6029], ["Si", 0.999, 0.998, 0.6018], ["Si", 0.1627, 0.3304, 0.6024], ["Si", 0.333, 0.664, 0.6038], ["Si", 0.3344, 0.1662, 0.6036], ["Si", 0.4961, 0.4961, 0.6035], ["Si", 0.665, 0.83, 0.6038], ["Si", 0.5002, 0.9998, 0.6043], ["Si", 0.6673, 0.3328, 0.6032], ["Si", 0.8308, 0.6627, 0.603], ["Si", 0.8304, 0.1635, 0.6029], ["C", 0.1675, 0.6643, 0.5892], ["C", 0.3322, 0.9976, 0.5902], ["C", 0.1661, 0.1648, 0.5892], ["C", 0.3312, 0.4979, 0.5896], ["C", 0.4997, 0.8322, 0.5902], ["C", 0.5003, 0.3333, 0.5894], ["C", 0.6638, 0.6637, 0.5902], ["C", 0.8313, 0.9966, 0.5895], ["C", 0.6652, 0.1652, 0.5894], ["C", 0.8327, 0.4983, 0.589], ["C", 0.999, 0.8308, 0.5896], ["C", 0.9969, 0.3307, 0.5896], ["Si", 0.1671, 0.6663, 0.5478], ["Si", 0.3333, 0.9996, 0.5482], ["Si", 0.1669, 0.1663, 0.5478], ["Si", 0.333, 0.4998, 0.5479], ["Si", 0.4999, 0.8333, 0.5483], ["Si", 0.5001, 0.3336, 0.548], ["Si", 0.6659, 0.6659, 0.5481], ["Si", 0.8324, 0.9991, 0.5478], ["Si", 0.6661, 0.1662, 0.548], ["Si", 0.833, 0.4994, 0.5478], ["Si", 1.0, 0.8327, 0.5478], ["Si", 0.9991, 0.3328, 0.5479], ["C", 0.1667, 0.5, 0.534], ["C", 0.3333, 0.8333, 0.534], ["C", 0.1667, 1.0, 0.534], ["C", 0.3333, 0.3333, 0.534], ["C", 0.5, 0.6667, 0.534], ["C", 0.5, 0.1667, 0.534], ["C", 0.6667, 0.5, 0.534], ["C", 0.8333, 0.8333, 0.534], ["C", 0.6667, 1.0, 0.534], ["C", 0.8333, 0.3333, 0.534], ["C", 0.0, 0.6667, 0.534], ["C", 0.0, 0.1667, 0.534], ["Si", 0.1667, 0.5, 0.4924], ["Si", 0.3333, 0.8333, 0.4924], ["Si", 0.1667, 1.0, 0.4924], ["Si", 0.3333, 0.3333, 0.4924], ["Si", 0.5, 0.6667, 0.4924], ["Si", 0.5, 0.1667, 0.4924], ["Si", 0.6667, 0.5, 0.4924], ["Si", 0.8333, 0.8333, 0.4924], ["Si", 0.6667, 1.0, 0.4924], ["Si", 0.8333, 0.3333, 0.4924], ["Si", 0.0, 0.6667, 0.4924], ["Si", 0.0, 0.1667, 0.4924], ["C", 0.1667, 0.6667, 0.4785], ["C", 0.3333, 0.0, 0.4785], ["C", 0.1667, 0.1667, 0.4785], ["C", 0.3333, 0.5, 0.4785], ["C", 0.5, 0.8333, 0.4785], ["C", 0.5, 0.3333, 0.4785], ["C", 0.6667, 0.6667, 0.4785], ["C", 0.8333, 0.0, 0.4785], ["C", 0.6667, 0.1667, 0.4785], ["C", 0.8333, 0.5, 0.4785], ["C", 0.0, 0.8333, 0.4785], ["C", 0.0, 0.3333, 0.4785], ["Si", 0.1667, 0.6667, 0.4369], ["Si", 0.3333, 0.0, 0.4369], ["Si", 0.1667, 0.1667, 0.4369], ["Si", 0.3333, 0.5, 0.4369], ["Si", 0.5, 0.8333, 0.4369], ["Si", 0.5, 0.3333, 0.4369], ["Si", 0.6667, 0.6667, 0.4369], ["Si", 0.8333, 0.0, 0.4369], ["Si", 0.6667, 0.1667, 0.4369], ["Si", 0.8333, 0.5, 0.4369], ["Si", 0.0, 0.8333, 0.4369], ["Si", 0.0, 0.3333, 0.4369], ["C", 1.0, 0.5, 0.4232], ["C", 0.1667, 0.8333, 0.4232], ["C", 0.0, 0.0, 0.4232], ["C", 0.1667, 0.3333, 0.4232], ["C", 0.3333, 0.6667, 0.4232], ["C", 0.3333, 0.1667, 0.4232], ["C", 0.5, 0.5, 0.4232], ["C", 0.6667, 0.8333, 0.4232], ["C", 0.5, 1.0, 0.4232], ["C", 0.6667, 0.3333, 0.4232], ["C", 0.8333, 0.6667, 0.4232], ["C", 0.8333, 0.1667, 0.4232], ["Si", 1.0, 0.5, 0.3815], ["Si", 0.1667, 0.8333, 0.3815], ["Si", 0.0, 0.0, 0.3815], ["Si", 0.1667, 0.3333, 0.3815], ["Si", 0.3333, 0.6667, 0.3815], ["Si", 0.3333, 0.1667, 0.3815], ["Si", 0.5, 0.5, 0.3815], ["Si", 0.6667, 0.8333, 0.3815], ["Si", 0.5, 1.0, 0.3815], ["Si", 0.6667, 0.3333, 0.3815], ["Si", 0.8333, 0.6667, 0.3815], ["Si", 0.8333, 0.1667, 0.3815], ["C", 0.1667, 0.6667, 0.3676], ["C", 0.3333, 0.0, 0.3676], ["C", 0.1667, 0.1667, 0.3676], ["C", 0.3333, 0.5, 0.3676], ["C", 0.5, 0.8333, 0.3676], ["C", 0.5, 0.3333, 0.3676], ["C", 0.6667, 0.6667, 0.3676], ["C", 0.8333, 0.0, 0.3676], ["C", 0.6667, 0.1667, 0.3676], ["C", 0.8333, 0.5, 0.3676], ["C", 0.0, 0.8333, 0.3676], ["C", 0.0, 0.3333, 0.3676], ["H", 0.1667, 0.6667, 0.3441], ["H", 0.3333, 0.0, 0.3441], ["H", 0.1667, 0.1667, 0.3441], ["H", 0.3333, 0.5, 0.3441], ["H", 0.5, 0.8333, 0.3441], ["H", 0.5, 0.3333, 0.3441], ["H", 0.6667, 0.6667, 0.3441], ["H", 0.8333, 0.0, 0.3441], ["H", 0.6667, 0.1667, 0.3441], ["H", 0.8333, 0.5, 0.3441], ["H", 0.0, 0.8333, 0.3441], ["H", 0.0, 0.3333, 0.3441], ["Si", 0.0001, 0.4993, 0.0008], ["Si", 0.1657, 0.8337, 0.0006], ["Si", 0.0012, 0.0009, 0.0014], ["Si", 0.1644, 0.3355, 0.0016], ["Si", 0.332, 0.6693, 0.9988], ["Si", 0.3343, 0.1735, 0.9998], ["Si", 0.4998, 0.5029, 0.9998], ["Si", 0.6703, 0.8357, 0.9995], ["Si", 0.5023, 0.0021, 0.9974], ["Si", 0.6644, 0.3325, 0.9988], ["Si", 0.837, 0.6702, 0.9994], ["Si", 0.8352, 0.1679, 0.0013], ["C", 0.1669, 0.6689, 0.0137], ["C", 0.3346, 0.0031, 0.0118], ["C", 0.1672, 0.1691, 0.0139], ["C", 0.3333, 0.5034, 0.0135], ["C", 0.5009, 0.8351, 0.0125], ["C", 0.5009, 0.3367, 0.0138], ["C", 0.6686, 0.6679, 0.0128], ["C", 0.8351, 0.0004, 0.0145], ["C", 0.6656, 0.1672, 0.0133], ["C", 0.8319, 0.5006, 0.0125], ["C", 0.0015, 0.8343, 0.0149], ["C", 0.0001, 0.3346, 0.0154], ["Si", 0.1668, 0.667, 0.0553], ["Si", 0.334, 0.0006, 0.0547], ["Si", 0.1668, 0.167, 0.0556], ["Si", 0.3333, 0.501, 0.0552], ["Si", 0.5001, 0.8339, 0.0546], ["Si", 0.5003, 0.334, 0.0552], ["Si", 0.6671, 0.6667, 0.0549], ["Si", 0.8335, 0.9998, 0.0556], ["Si", 0.6658, 0.1663, 0.055], ["Si", 0.8324, 0.4998, 0.0548], ["Si", 0.0001, 0.833, 0.0559], ["Si", 0.9999, 0.3333, 0.0561], ["C", 0.1667, 0.5, 0.0692], ["C", 0.3333, 0.8333, 0.0692], ["C", 0.1667, 1.0, 0.0692], ["C", 0.3333, 0.3333, 0.0692], ["C", 0.5, 0.6667, 0.0692], ["C", 0.5, 0.1667, 0.0692], ["C", 0.6667, 0.5, 0.0692], ["C", 0.8333, 0.8333, 0.0692], ["C", 0.6667, 1.0, 0.0692], ["C", 0.8333, 0.3333, 0.0692], ["C", 0.0, 0.6667, 0.0692], ["C", 0.0, 0.1667, 0.0692], ["Si", 0.1667, 0.5, 0.1108], ["Si", 0.3333, 0.8333, 0.1108], ["Si", 0.1667, 1.0, 0.1108], ["Si", 0.3333, 0.3333, 0.1108], ["Si", 0.5, 0.6667, 0.1108], ["Si", 0.5, 0.1667, 0.1108], ["Si", 0.6667, 0.5, 0.1108], ["Si", 0.8333, 0.8333, 0.1108], ["Si", 0.6667, 1.0, 0.1108], ["Si", 0.8333, 0.3333, 0.1108], ["Si", 0.0, 0.6667, 0.1108], ["Si", 0.0, 0.1667, 0.1108], ["C", 0.1667, 0.6667, 0.1247], ["C", 0.3333, 0.0, 0.1247], ["C", 0.1667, 0.1667, 0.1247], ["C", 0.3333, 0.5, 0.1247], ["C", 0.5, 0.8333, 0.1247], ["C", 0.5, 0.3333, 0.1247], ["C", 0.6667, 0.6667, 0.1247], ["C", 0.8333, 0.0, 0.1247], ["C", 0.6667, 0.1667, 0.1247], ["C", 0.8333, 0.5, 0.1247], ["C", 0.0, 0.8333, 0.1247], ["C", 0.0, 0.3333, 0.1247], ["Si", 0.1667, 0.6667, 0.1663], ["Si", 0.3333, 0.0, 0.1663], ["Si", 0.1667, 0.1667, 0.1663], ["Si", 0.3333, 0.5, 0.1663], ["Si", 0.5, 0.8333, 0.1663], ["Si", 0.5, 0.3333, 0.1663], ["Si", 0.6667, 0.6667, 0.1663], ["Si", 0.8333, 0.0, 0.1663], ["Si", 0.6667, 0.1667, 0.1663], ["Si", 0.8333, 0.5, 0.1663], ["Si", 0.0, 0.8333, 0.1663], ["Si", 0.0, 0.3333, 0.1663], ["C", 1.0, 0.5, 0.18], ["C", 0.1667, 0.8333, 0.18], ["C", 0.0, 0.0, 0.18], ["C", 0.1667, 0.3333, 0.18], ["C", 0.3333, 0.6667, 0.18], ["C", 0.3333, 0.1667, 0.18], ["C", 0.5, 0.5, 0.18], ["C", 0.6667, 0.8333, 0.18], ["C", 0.5, 1.0, 0.18], ["C", 0.6667, 0.3333, 0.18], ["C", 0.8333, 0.6667, 0.18], ["C", 0.8333, 0.1667, 0.18], ["Si", 1.0, 0.5, 0.2217], ["Si", 0.1667, 0.8333, 0.2217], ["Si", 0.0, 0.0, 0.2217], ["Si", 0.1667, 0.3333, 0.2217], ["Si", 0.3333, 0.6667, 0.2217], ["Si", 0.3333, 0.1667, 0.2217], ["Si", 0.5, 0.5, 0.2217], ["Si", 0.6667, 0.8333, 0.2217], ["Si", 0.5, 1.0, 0.2217], ["Si", 0.6667, 0.3333, 0.2217], ["Si", 0.8333, 0.6667, 0.2217], ["Si", 0.8333, 0.1667, 0.2217], ["C", 0.1667, 0.6667, 0.2356], ["C", 0.3333, 0.0, 0.2356], ["C", 0.1667, 0.1667, 0.2356], ["C", 0.3333, 0.5, 0.2356], ["C", 0.5, 0.8333, 0.2356], ["C", 0.5, 0.3333, 0.2356], ["C", 0.6667, 0.6667, 0.2356], ["C", 0.8333, 0.0, 0.2356], ["C", 0.6667, 0.1667, 0.2356], ["C", 0.8333, 0.5, 0.2356], ["C", 0.0, 0.8333, 0.2356], ["C", 0.0, 0.3333, 0.2356], ["H", 0.1667, 0.6667, 0.2591], ["H", 0.3333, 0.0, 0.2591], ["H", 0.1667, 0.1667, 0.2591], ["H", 0.3333, 0.5, 0.2591], ["H", 0.5, 0.8333, 0.2591], ["H", 0.5, 0.3333, 0.2591], ["H", 0.6667, 0.6667, 0.2591], ["H", 0.8333, 0.0, 0.2591], ["H", 0.6667, 0.1667, 0.2591], ["H", 0.8333, 0.5, 0.2591], ["H", 0.0, 0.8333, 0.2591], ["H", 0.0, 0.3333, 0.2591], ["Zr", 0.2591, 0.0118, 0.7897], ["O", 0.996, 0.9988, 0.6379], ["O", 0.9852, 0.0857, 0.8754], ["O", 0.1633, 0.8117, 0.6394], ["O", 0.948, 0.4745, 0.9113], ["Zr", 0.9985, 0.1279, 0.7247], ["Zr", 0.4973, 0.3749, 0.8719], ["O", 0.7142, 0.5218, 0.8724], ["O", 0.2703, 0.2244, 0.8591], ["O", 0.1477, 0.3484, 0.91], ["O", 0.6422, 0.3159, 0.9628], ["O", 0.0105, 0.9751, 0.7451], ["Zr", 0.978, 0.3336, 0.9378], ["O", 0.4351, 0.508, 0.8966], ["O", 0.4396, 0.073, 0.8112], ["O", 0.2618, 0.7093, 0.8897], ["Zr", 0.1602, 0.9224, 0.7123], ["O", 0.1473, 0.5559, 0.8065], ["O", 0.8439, 0.6288, 0.7385], ["O", 0.859, 0.0009, 0.6882], ["O", 0.7155, 0.2084, 0.8142], ["O", 0.8314, 0.6576, 0.6387], ["O", 0.6639, 0.3275, 0.6392], ["O", 0.0052, 0.4895, 0.9656], ["O", 0.9986, 0.2482, 0.793], ["Zr", 0.5147, 0.1896, 0.6671], ["O", 0.4991, 0.8165, 0.6877], ["O", 0.565, 0.3758, 0.8266], ["O", 0.16, 0.3359, 0.965], ["N", 0.1353, 0.1154, 0.692], ["O", 0.861, 0.7723, 0.812], ["Zr", 0.1754, 0.0214, 0.8883], ["Zr", 0.3282, 0.3791, 0.9366], ["Zr", 0.2872, 0.2976, 0.6652], ["O", 0.7071, 0.9402, 0.7977], ["Zr", 0.4438, 0.6888, 0.8764], ["O", 0.1768, 0.8052, 0.8046], ["Zr", 0.7726, 0.5728, 0.8295], ["O", 0.3544, 0.242, 0.9099], ["N", 0.9451, 0.544, 0.8457], ["Si", 0.8476, 0.1186, 0.8733], ["N", 0.5036, 0.0017, 0.6432], ["Si", 0.7031, 0.6511, 0.7354], ["O", 0.6973, 0.996, 0.8573], ["O", 0.3397, 0.1944, 0.9633], ["Si", 0.0063, 0.8437, 0.9503], ["O", 0.8657, 0.6983, 0.9633], ["O", 0.3936, 0.2116, 0.7652], ["Si", 0.6896, 0.1669, 0.7342], ["Si", 0.8722, 0.4946, 0.7315], ["Zr", 0.165, 0.7035, 0.8471], ["N", 0.5016, 0.0025, 0.9576], ["Zr", 0.5885, 0.9897, 0.8207], ["O", 0.5171, 0.8316, 0.911], ["Zr", 0.3272, 0.8237, 0.6675], ["O", 0.8369, 0.1578, 0.7367], ["O", 0.5774, 0.0927, 0.7608], ["N", 0.8375, 0.1651, 0.9642], ["O", 0.5291, 0.6233, 0.8411], ["O", 0.3432, 0.0018, 0.6911], ["Si", 0.1475, 0.2512, 0.7866], ["O", 0.7342, 0.7903, 0.7539], ["Zr", 0.965, 0.6324, 0.6654], ["O", 0.0235, 0.8748, 0.9157], ["Zr", 0.8181, 0.3817, 0.8813], ["O", 0.149, 0.7343, 0.6961], ["Zr", 0.6824, 0.0045, 0.6672], ["O", 0.3226, 0.6781, 0.9626], ["O", 0.3559, 0.4694, 0.6968], ["O", 0.019, 0.527, 0.7486], ["O", 0.3228, 0.9886, 0.9123], ["O", 0.2275, 0.8889, 0.7524], ["Zr", 0.3952, 0.3542, 0.7334], ["O", 0.001, 0.5099, 0.6386], ["N", 0.35, 0.1793, 0.6411], ["O", 0.1512, 0.8325, 0.9628], ["O", 0.0115, 0.9858, 0.9654], ["O", 0.1137, 0.0871, 0.7965], ["N", 0.8038, 0.1679, 0.9058], ["O", 0.7994, 0.4612, 0.795], ["O", 0.1653, 0.8879, 0.8589], ["Zr", 0.5966, 0.273, 0.7886], ["O", 0.1624, 0.3267, 0.6384], ["Zr", 0.1452, 0.3141, 0.8673], ["O", 0.3425, 0.6699, 0.6406], ["Zr", 0.3301, 0.8131, 0.9305], ["O", 0.4554, 0.2922, 0.6981], ["O", 0.6819, 0.8467, 0.9638], ["Zr", 0.3694, 0.5888, 0.8119], ["O", 0.2881, 0.3783, 0.8023], ["O", 0.873, 0.4797, 0.6965], ["O", 0.4814, 0.4945, 0.6404], ["O", 0.406, 0.7896, 0.836], ["O", 0.1794, 0.2789, 0.7502], ["Si", 0.9883, 0.983, 0.6723], ["Zr", 0.688, 0.0024, 0.9386], ["O", 0.6606, 0.6558, 0.7014], ["Zr", 0.4885, 0.1792, 0.9346], ["O", 0.6446, 0.1325, 0.6991], ["Zr", 0.8664, 0.9137, 0.7852], ["O", 0.731, 0.3384, 0.7425], ["O", 0.3737, 0.6869, 0.7732], ["O", 0.6586, 0.8253, 0.6409], ["O", 0.4858, 0.4994, 0.9637], ["N", 0.9342, 0.2846, 0.8547], ["O", 0.8168, 0.1462, 0.6388], ["Zr", 0.9309, 0.3809, 0.814], ["O", 0.5684, 0.5096, 0.7519], ["Zr", 0.1914, 0.6873, 0.7696], ["Zr", 0.5144, 0.6444, 0.6727], ["O", 0.5905, 0.2685, 0.8937], ["O", 0.9803, 0.8351, 0.6841], ["O", 0.2508, 0.524, 0.8531]]}, "definitions": "The barrier for holes is the channel's valence edge less the insulator's, and that for electrons is the insulator's conduction edge less the channel's. By our own rule, the glass's valence edge passes over one filled level for every 20 anions, which in oxides usually puts it 0.2 to 0.7 eV under the highest, and with nitrogen can put it further. Its conduction edge passes over up to as many empty levels that are spread over fewer than ten atoms.", "run_times": ["r²SCAN and HSE06 on the channel's crystal (8 atoms): 8 s on 16 vCPUs (Intel Xeon).", "melt, quench and vibrations of the glass with PET-MAD, 6 runs (102 atoms): 1,343 to 1,429 s each on 4 vCPUs (AMD EPYC).", "r²SCAN relaxation of the glass in the DFT code, 6 runs (102 atoms): 193 to 798 s each on 16 vCPUs (AMD EPYC, Intel Xeon).", "levels of the glass in the DFT code, once with HSE06 and twice with dielectric-dependent PBE0, 6 runs (102 atoms): 221 to 523 s each on 16 vCPUs (AMD EPYC, Intel Xeon).", "melt and quench of the insulator on the channel with PET-MAD, 10 runs (281 atoms): 931 to 1,054 s each on 16 vCPUs (AMD EPYC, Intel Xeon).", "r²SCAN relaxation of the stack in the DFT code, 10 runs (377 atoms): 190 to 599 s each on 16 vCPUs (Intel Xeon)."]}